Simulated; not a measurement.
{"formula": "MnV2(PO4)3", "space_group": "C2/c", "property": "Bader charges", "method": {"name": "r²SCAN+U (U = 1.7 eV on Mn and 1 eV on V), with Bader's analysis of the density", "program": "our DFT code", "known_error": "In our tests on over 100 crystals, our DFT code's and VASP's mean charges of an element differed by 0.01 e in the median, and by about 0.3 e at most, in perchlorates, where our DFT code's match a calculation with all the electrons."}, "notes": ["A Bader charge is not an oxidation state: in a salt it's usually smaller, and in an alloy it also counts how the atoms share the space.", "Our own script averages the atoms' charges, and gives any maximum of the density on a bond between two like atoms of a non-metal or metalloid to those atoms.", "Electrons between the atoms, as in an electride, count as an atom's unless the density has a maximum there.", "The remaining notes are on the crystal's structure and ground state.", "The crystal's structure is within 0.1 Å of space group R-3c.", "r²SCAN+U can choose the wrong magnetic order, or give one to a crystal that really has none.", "With a U, an order of the d orbitals can distort a crystal far more than it really does."], "caution": "The crystal's structure or ground state is in some doubt; see the notes after the results.", "structure": {"cell": {"a": 14.715, "b": 8.558, "c": 8.496, "beta": 125.02}, "sites": [["Mn", "4c", 0.25, 0.25, 0], ["V", "8f", 0.1065, 0.2492, 0.1417], ["P", "4e", 0, 0.5404, 0.25], ["P", "8f", 0.1458, 0.1052, 0.5404], ["O", "8f", 0.035, 0.154, 0.5017], ["O", "8f", 0.0617, 0.4424, 0.1909], ["O", "8f", 0.0882, 0.3522, 0.9144], ["O", "8f", 0.1571, 0.1549, 0.3802], ["O", "8f", 0.161, 0.0736, 0.0565], ["O", "8f", 0.2358, 0.1795, 0.7354]], "relaxed_in": "r²SCAN+U (U = 1.7 eV on Mn and 1 eV on V)", "starting_structure": "a calculated one from the Materials Project"}, "values": {"mean_charges_e": {"Mn": 1.63, "V": 2.21, "P": 3.91, "O": -1.48}, "mean_basin_volumes_Å3": {"Mn": 11.5, "V": 7.2, "P": 2.8, "O": 15.2}}, "ground_state": {"method": "r²SCAN+U", "program": "our DFT code", "energy_above_hull_meV_per_atom": 4, "magnetic_order": "ferrimagnetic", "kind_of_order_is_decided_in_this_method": false}, "notes_on_the_results": {"notes": ["The remaining notes are on the crystal's structure and ground state.", "The crystal's relaxation began in space group R-3c with 36 atoms in the primitive cell, and didn't keep that symmetry.", "The magnetic order is undecided, since the lowest states are too close to rank with confidence.", "The ground state's Fermi level lies about 0.6 eV above a gap of about 0.4 eV, with 4 electrons between them for every 36 atoms, and about 0.2 eV below a gap of about 0.5 eV, with 2 holes between them for every 36 atoms.", "The crystal comes out as a metal with its U, which suits insulators: a U favours moments, and an order of charges or orbitals that would open a gap can be missed."]}, "run_times": {"this_property": ["Our DFT code, r²SCAN+U single point with Bader charges (36 atoms, 192 k-points, spin-polarised): 3.4 min on 16 vCPUs (AMD EPYC)."]}}